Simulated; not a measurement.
{"formula": "Mg6ZnVO8", "space_group": "P4/mmm", "property": "effective masses", "method": {"name": "r²SCAN+U without spin–orbit coupling or phonons, as the bare bands' conductivity masses, averaged over each edge's carriers at 300 K", "program": "The DFT code and BoltzTraP2 26.3.1"}, "notes": ["A carrier's mass is the harmonic mean over directions.", "The distance to the next band is the least at one k-point, among the states within 0.1 eV of the edge.", "The moments are held in their order, which a real crystal may have lost at 300 K. Another order, even of nearly the same energy, can halve or double a heavy mass.", "Values are capped at 50 mₑ. A heavier mass is only rough, and the interpolation's noise can make it far too light.", "The calculated cell is nearly 16 copies of a smaller one. That folds the bands, so the next band can be the same one, brought from another wavevector.", "These masses can depend strongly on the U, and with the same U two codes differed by a quarter in one of our tests. Real carriers in such a crystal may hop as small polarons, which are left out.", "The remaining notes are on the crystal's structure and ground state.", "In our tests on oxides, the gap in r²SCAN with a U missed measured ones by 0.5 eV on average, and was about as often too wide as too narrow.", "r²SCAN+U can choose the wrong magnetic order, or give one to a crystal that really has none."], "caution": "Some of these results are doubtful; see the notes after them.", "values": {"electron_mass_mₑ": 0.37, "electron_masses_by_direction_mₑ": {"in the ab plane": 0.4, "along c": 0.33}, "electron_density_of_states_mass_mₑ": 0.37, "effective_density_of_conduction_states_at_300_K_per_cm3": 5.6e+18, "distance_to_the_next_conduction_band_of_its_spin_eV": 1.83, "hole_mass_mₑ": 4.0, "hole_masses_by_direction_mₑ": {"in the ab plane": 2.6, "along c": "over 50"}, "hole_density_of_states_mass_mₑ": 5.5, "effective_density_of_valence_states_at_300_K_per_cm3": 3.2e+20, "distance_to_the_next_valence_band_of_its_spin_eV": 0.12}, "structure": {"cell": {"a": 4.234, "c": 8.466}, "sites": [["Mg", "1a", 0, 0, 0], ["Mg", "1b", 0, 0, 0.5], ["Mg", "4i", 0, 0.5, 0.2488], ["Zn", "1c", 0.5, 0.5, 0], ["V", "1d", 0.5, 0.5, 0.5], ["O", "2e", 0, 0.5, 0.5], ["O", "2f", 0, 0.5, 0], ["O", "2g", 0, 0, 0.2499], ["O", "2h", 0.5, 0.5, 0.2474]], "relaxed_in": "r²SCAN+U (U = 1 eV on V)", "starting_structure": "a calculated one from the Materials Project"}, "ground_state": {"method": "r²SCAN+U", "program": "dft", "energy_above_hull_meV_per_atom": 53, "magnetic_order": "antiferromagnetic"}, "notes_on_the_results": {"notes": ["Holes: 2.64 mₑ in the ab plane and over 16000 along c, with a harmonic mean of 3.96. Their density-of-states mass, with all bands and valleys, is 5.49 mₑ. At the edge's own wavevector, the next band of its spin lies 0.24 eV lower. Among the states within 0.1 eV of the edge, that vertical distance falls to about 0.12 eV."], "on_the_method": {"known_error": "We have no test on magnets or on bands as narrow as its holes', whose masses depend strongly on the functional and the U, and whose real carriers often hop as small polarons."}}, "run_times": {"this_property": ["r²SCAN+U single point with band energies, 7 runs (32 atoms, 147 k-points, spin-polarised): from 11 s (bands at 1 k-point) to 93 s (bands at 320 k-points) on 16 vCPUs (AMD EPYC), summing to 4.6 min.", "BoltzTraP2, band interpolation and Boltzmann transport (32 atoms, 8 bands, 172 irreducible k-points): 9 s on 4 vCPUs (AMD EPYC).", "Together these used 74 vCPU-minutes."]}}